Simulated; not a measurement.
{"formula": "Ag2SbTe2", "space_group": "P-1", "property": "band gap", "method": {"name": "HSE06, without phonons or spin–orbit coupling, but for the values that name the coupling", "program": "dft", "known_error": "In our tests on 80 compounds of Cu or Ag, HSE06 missed the measured gap by 0.35 eV on average, and was usually too narrow."}, "notes": ["HSE06's band edges were sought on its k-mesh, at points where the ground state's bands lie at or near their edges, and where its own levels pointed to a narrower gap. So a place that symmetry doesn't fix is usually taken from those bands, and is only rough.", "The change that spin–orbit coupling makes to the gap is from HSE06 made self-consistent with it.", "Coordinates of k are in the reciprocal axes of the conventional cell.", "The remaining notes are on the crystal's structure and ground state.", "r²SCAN+rVV10 puts Cu's and Ag's filled d levels too high, so such a compound's gap is typically 0.6 to 1.1 eV too narrow, and can close."], "caution": "Some of these results are doubtful; see the notes after them.", "values": {"band_gap_eV": 0.33, "gap_type": "indirect", "valence_top_at": "zone-boundary point k = (0, 0.5, 0)", "conduction_bottom_at": "near k = (−0.03, 0.3, 0.14)", "least_direct_gap_eV": 0.48, "least_direct_gap_at": "near k = (−0.02, 0.31, 0.12)", "band_gap_with_spin_orbit_eV": 0.25, "least_direct_gap_with_spin_orbit_eV": 0.4}, "structure": {"cell": {"a": 4.699, "b": 6.902, "c": 9.862, "alpha": 101.41, "beta": 103.29, "gamma": 109}, "sites": [["Ag", "2i", -0.0151, 0.173, 0.3243], ["Ag", "2i", 0.3267, 0.6413, 0.5056], ["Sb", "2i", 0.2712, 0.5648, 0.9072], ["Te", "2i", 0.2003, 0.2668, 0.6426], ["Te", "2i", 0.64, 0.9169, 0.8334]], "relaxed_in": "r²SCAN+rVV10", "starting_structure": "a calculated one from the Alexandria database"}, "ground_state": {"method": "r²SCAN+rVV10", "program": "dft", "energy_above_hull_meV_per_atom": 80, "band_gap_eV": 0.0, "band_gap_with_spin_orbit_eV": 0.0, "magnetic_order": "none"}, "notes_on_the_results": {"notes": ["At their nearest, the two edges' k-points lie 0.21 Å⁻¹ apart.", "In so narrow a gap the coupling may have inverted the bands, which this calculation doesn't check.", "The remaining notes are on the crystal's structure and ground state.", "The crystal's relaxation moved far from the starting structure."]}, "run_times": {"this_property": ["HSE06 single point with band energies, 4 runs (10 atoms, 64 k-points): from 35 s (bands at 14 k-points) to 38 s (bands at 15 k-points) on 32 vCPUs (AMD EPYC), summing to 2.4 min.", "HSE06 single point with band energies, 10 runs (10 atoms): from 23 s (18 k-points, bands at 7 k-points) to 39 s (40 k-points, bands at 15 k-points) on 16 vCPUs (AMD EPYC), summing to 4.8 min.", "HSE06 single point (10 atoms, 64 k-points): 27 s on 32 vCPUs (AMD EPYC).", "HSE06 single point, 2 runs (10 atoms): 13 s (18 k-points) and 22 s (40 k-points) on 16 vCPUs (AMD EPYC).", "HSE06+SOC single point with band energies, 3 runs (10 atoms, 40 k-points): from 2.3 min (bands at 2 k-points) to 3.3 min (bands at 14 k-points) on 32 vCPUs (AMD EPYC), summing to 8.8 min.", "Together these used 7.7 vCPU-hours."]}}